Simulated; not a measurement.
{"formula": "Sr3PtCu", "space_group": "P2_1/m", "property": "relaxed structure and formation energy", "method": {"name": "r²SCAN", "program": "our DFT code", "known_error": "On alloys and other crystals with few anions or none in our tests, it missed measured formation enthalpies by 0.05 eV per atom and volumes by 1.5% on average. Its competing phases and elements may have used any of our builds. Put on one zero, their energies agreed within 0.13 meV per atom in nine of ten, but about one magnetic run in fifty ended in another state."}, "notes": ["A learned potential took the relaxation's first steps, and DFT finished it. No distortion of lower symmetry was looked for, except any that an order of spins or orbitals brings, so the crystal may be unstable against one.", "The values with spin–orbit coupling rest on a further run, with no atom moved. All the others leave it out. In our tests on six compounds, our DFT code and VASP differed by 0.01 eV per atom on average in the coupling's effect on the formation energy.", "The hull is built from a list of measured and predicted phases of these elements, in the same method. Most of those were relaxed by a learned potential and then loosely by DFT, which in a few left the potential's cell as it was.", "In our tests the cohesive energies of 22 transition metals missed by 0.4 eV per atom on average, and a compound carries its elements' errors in proportion.", "The states at the Fermi level are averaged over about 0.1 eV.", "A label such as Sr1 counts that element's sites, in the structure's order.", "The formation energy is relative to fcc Sr (ferromagnetic in r²SCAN, unlike the real metal; the moments lower that metal by about 8 meV per Sr atom), fcc Pt and fcc Cu.", "Our list of phases has no other structure of this formula, so none was compared."], "structure": {"cell": {"a": 7.311, "b": 4.212, "c": 10.97, "beta": 103.83}, "sites": [["Sr", "2e", 0.2215, 0.25, 0.0662], ["Sr", "2e", 0.2583, 0.25, 0.429], ["Sr", "2e", 0.7605, 0.25, 0.2455], ["Pt", "2e", 0.9302, 0.25, 0.7826], ["Cu", "2e", 0.5705, 0.25, 0.7208]], "relaxed_in": "r²SCAN", "before_relaxation": {"source": "a calculated one from the Alexandria database", "space_group": "P2_1/m", "cell": {"a": 7.366, "b": 4.219, "c": 11.011, "beta": 103.48}, "sites": [["Sr", "2e", 0.2215, 0.25, 0.0656], ["Sr", "2e", 0.2573, 0.25, 0.4294], ["Sr", "2e", 0.7605, 0.25, 0.2454], ["Pt", "2e", 0.9321, 0.25, 0.7813], ["Cu", "2e", 0.5681, 0.25, 0.7212]]}}, "values": {"formation_energy_eV_per_atom": -0.401, "energy_above_hull_meV_per_atom": 65, "cohesive_energy_eV_per_atom": 3.39, "band_gap_eV": 0.0, "states_at_fermi_level_per_eV_per_atom": 0.57, "unenhanced_sommerfeld_coefficient_mJ_per_K2_per_mol_of_atoms": 1.34, "density_g_per_cm3": 5.28, "volume_Å3_per_atom": 32.8, "magnetic_order": "none", "formation_energy_with_spin_orbit_eV_per_atom": -0.377, "band_gap_with_spin_orbit_eV": 0.0, "states_at_fermi_level_with_spin_orbit_per_eV_per_atom": 0.58, "dimensions_of_bonding": 3, "is_polar": false, "nearest_neighbours_Å": {"Pt–Cu": 2.55, "Sr–Pt": 3.05, "Sr–Cu": 3.11}, "neighbours": {"Sr1": "3 Pt (2 at 3.05 and 1 at 3.32 Å), 2 Cu at 3.24 Å and 6 Sr at 3.85 to 4.04 Å", "Sr2": "3 Cu (2 at 3.11 and 1 at 3.46 Å), 2 Pt at 3.19 Å and 1 Sr at 3.71 Å", "Sr3": "2 Pt at 3.16 Å, 2 Cu at 3.29 Å and 4 Sr (1 at 3.71, 1 at 3.96 and 2 at 4.04 Å)", "Pt": "1 Cu at 2.55 Å and 7 Sr at 3.05 to 3.32 Å", "Cu": "1 Pt at 2.55 Å and 7 Sr at 3.11 to 3.46 Å"}, "lowest_mixture_of_other_formulas": [{"formula": "Sr3Pt", "space_group": "P6_322", "share_of_atoms": 0.4, "formation_energy_eV_per_atom": -0.571, "structure_is_from": "OQMD"}, {"formula": "Sr7Pt3", "space_group": "Pnma", "share_of_atoms": 0.333, "formation_energy_eV_per_atom": -0.664, "structure_is_from": "the Materials Project"}, {"formula": "SrCu3", "space_group": "R-3m", "share_of_atoms": 0.267, "formation_energy_eV_per_atom": -0.062, "structure_is_from": "OQMD"}], "energy_above_that_mixture_meV_per_atom": 65}, "notes_on_the_results": {"notes": ["No lower state came from starting with parallel or opposed spins."]}, "run_times": {"relaxation_and_ground_state": ["The learned potential PET-MAD, first guess at the structure, which DFT may not use (10 atoms): 16 s on 4 vCPUs (AMD EPYC).", "Our DFT code, r²SCAN single point, 2 runs (10 atoms): 20 s (100 k-points, light settings) and 26 s (32 k-points, spin-polarised) on 4 vCPUs.", "Our DFT code, r²SCAN single point, 11 runs (10 atoms): from 9 s to 22 s (both of those: 100 k-points, spin-polarised, light settings) on 16 vCPUs (AMD EPYC), summing to 2.7 min.", "Our DFT code, r²SCAN relaxation (10 atoms, 120 k-points, 5 steps): 16 s on 16 vCPUs (AMD EPYC).", "Our DFT code, r²SCAN single point with band energies (10 atoms, 144 k-points, bands at 218 k-points): 13 s on 16 vCPUs (AMD EPYC).", "Our DFT code, r²SCAN single point with density of states (10 atoms, 70 k-points, 560-point k-mesh for the density of states): 11 s on 16 vCPUs (AMD EPYC).", "Our DFT code, r²SCAN+SOC single point with density of states (10 atoms, 70 k-points, 560-point k-mesh for the density of states): 48 s on 16 vCPUs (AMD EPYC).", "Together these used 71 vCPU-minutes."]}}